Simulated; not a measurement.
{"formula": "Ca3Mg2Au3", "space_group": "P6_3/mcm", "property": "Mössbauer parameters", "of": {"nucleus": "197Au"}, "method": {"name": "r²SCAN", "program": "dft", "known_error": "Those of linear gold(I) were 11 to 38% too small, and those of square-planar gold(III) up to 1.9 mm/s off, most of all where the measured one is near zero."}, "notes": ["Spin–orbit coupling is left out, which can move the gradients at and beside Au. In our tests it moved some heavy elements' by next to nothing, and Bi's in Bi₂Se₃ by over half.", "The line was fitted to shifts from −1.47 to +2.45 mm/s, so one outside that range may be further off."], "values": {"sites": {"Au": {"isomer_shift_mm_per_s": null, "quadrupole_splitting_mm_per_s": 2.27, "Vzz_1e21_V_per_m2": 21.2, "asymmetry": 0.22, "Vzz_axis": "at right angles to c (towards a neighbouring Ca)"}}}, "structure": {"cell": {"a": 8.6, "c": 5.975}, "sites": [["Ca", "6g", 0.2701, 0, 0.25], ["Mg", "4d", "1/3", "2/3", 0], ["Au", "6g", 0.6058, 0, 0.25]], "relaxed_in": "r²SCAN", "starting_structure": "a calculated one from the Alexandria database"}, "ground_state": {"method": "r²SCAN", "program": "dft", "energy_above_hull_meV_per_atom": 43, "magnetic_order": "none"}, "notes_on_the_results": {"notes": ["The parameters are for atoms at rest. Velocities are for the γ ray of 77.3 keV. The splitting has the sign of eQVzz, for the ground level's tabulated quadrupole moment Q of +547 mb (Stone, IAEA, INDC(NDS)-0833, 2021).", "At Au the isomer shift comes out as +6.60 mm/s.", "By Löwdin's projections in the DFT code, Au's d orbitals hold 9.73 electrons, and dxy + dx²−y² − (dxz + dyz)/2 − dz² is +0.02, with z along the axis of Vzz. These counts move charge from anions to cations, so they compare only between sites with like neighbours, and to about 0.03 electron. A positive imbalance makes Vzz more positive, but uneven p orbitals, which aren't counted, often outweigh it.", "The isomer shift is against a source in Pt, from the density at the nucleus by a straight line that is fitted to the measured shifts of 12 sites. It misses those by nearly a fifth of their range, so the shift isn't given as a value."]}, "run_times": {"this_property": ["r²SCAN single point with electric field gradients (16 atoms, 704 k-points): 87 s on 4 vCPUs (Intel Xeon).", "r²SCAN single point with electric field gradients on a coarser k-mesh as a check (16 atoms, 324 k-points): 86 s on 4 vCPUs (Intel Xeon).", "r²SCAN single point (16 atoms, 324 k-points): 60 s on 4 vCPUs (Intel Xeon).", "Together these used 16 vCPU-minutes."]}}